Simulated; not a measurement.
{"material": "amorphous Si₇₂Y₂₈ oxynitride with 10% N", "nominal_atomic_percent": {"N": 6.39, "O": 57.53, "Si": 25.98, "Y": 10.1}, "how_its_cells_were_made": "The learned potential PET-MAD-S 1.6 cooled 6 melts of about 99 atoms (starting temperature 3900 to 4400 K) at 86 to 97 K/ps, with its pressure corrected to DFT's, to 45% of their starting temperature, and then to 300 K in a few ps. VASP, in r²SCAN+rVV10 without spin, then relaxed each glass's atoms and volume at 0 K. Springs kept the hot anions from pairing. So fast a quench leaves more disorder than a real glass has, and the composition may really crystallise or unmix.", "cell": "Number 3 of 6. One cell's values scatter about the glass's.", "atoms_in_the_cell": {"N": 7, "O": 58, "Si": 26, "Y": 11}, "structure": {"method": "A learned potential's quench, last relaxed in r²SCAN+rVV10 by our DFT code.", "cubic_cell_side_angstrom": 11.003, "positions_angstrom": {"N": [[1.0, 2.01, 0.03], [2.46, 7.1, 1.97], [3.77, 9.01, 7.88], [1.41, 1.16, 8.21], [10.17, 6.74, 10.87], [6.98, 8.34, 4.4], [3.23, 4.96, 5.21]], "O": [[5.99, 3.77, 0.5], [5.2, 7.49, 9.65], [10.5, 6.99, 2.68], [3.79, 2.81, 7.43], [10.17, 6.28, 6.02], [1.69, 4.61, 0.87], [5.11, 9.83, 5.67], [10.54, 5.72, 8.49], [4.29, 1.12, 4.04], [10.34, 0.13, 9.76], [8.72, 10.05, 5.66], [3.36, 0.35, 6.75], [9.13, 8.82, 1.04], [0.83, 8.79, 0.7], [9.04, 9.93, 3.25], [4.06, 5.77, 0.07], [10.61, 0.11, 1.58], [0.48, 9.14, 5.35], [0.97, 4.48, 6.67], [0.36, 8.71, 9.2], [6.96, 6.2, 10.6], [3.24, 9.54, 0.66], [8.28, 5.53, 4.41], [7.73, 3.99, 2.15], [10.49, 10.2, 7.42], [10.94, 0.64, 5.29], [5.06, 10.31, 2.29], [2.59, 3.62, 9.73], [8.56, 4.38, 10.79], [1.43, 7.09, 6.88], [3.93, 1.14, 9.34], [8.05, 0.23, 1.09], [8.77, 8.82, 9.0], [10.4, 2.65, 8.92], [6.86, 0.14, 4.01], [5.45, 8.16, 1.01], [8.12, 5.11, 7.06], [6.1, 7.86, 7.13], [6.12, 4.72, 8.44], [5.01, 3.97, 3.21], [5.73, 5.21, 5.84], [1.79, 6.73, 10.31], [1.85, 2.63, 5.22], [5.76, 10.93, 7.99], [10.05, 2.77, 1.6], [6.39, 1.8, 9.83], [5.5, 10.43, 10.63], [5.97, 5.91, 1.59], [5.9, 1.77, 2.08], [1.95, 9.45, 3.08], [8.39, 6.24, 1.76], [1.35, 1.76, 2.63], [0.8, 4.98, 4.04], [6.52, 2.92, 6.35], [3.68, 2.83, 1.02], [4.02, 6.34, 7.54], [4.62, 7.29, 5.05], [9.7, 3.68, 5.37]], "Si": [[2.56, 6.07, 0.65], [2.19, 8.75, 1.62], [5.54, 0.56, 3.16], [4.84, 9.63, 0.85], [0.2, 1.61, 1.53], [4.75, 7.67, 8.15], [5.11, 3.22, 1.81], [0.52, 7.71, 10.53], [9.18, 10.31, 1.68], [10.04, 9.75, 8.93], [0.36, 1.44, 9.5], [4.56, 10.27, 7.12], [0.35, 5.94, 7.12], [7.38, 5.1, 0.89], [5.48, 0.54, 9.48], [1.74, 4.27, 5.16], [7.81, 9.81, 4.3], [10.32, 10.21, 5.76], [4.23, 5.96, 5.98], [9.07, 5.11, 5.73], [9.57, 7.3, 1.37], [5.81, 8.37, 5.56], [3.03, 1.5, 7.98], [5.46, 6.77, 0.15], [6.63, 4.36, 6.99], [2.3, 3.16, 0.22]], "Y": [[1.16, 7.28, 3.95], [1.63, 9.15, 7.39], [10.99, 2.38, 6.66], [6.38, 6.12, 3.61], [4.57, 2.98, 5.28], [8.43, 6.67, 9.07], [2.0, 0.5, 4.13], [4.77, 3.54, 9.53], [10.68, 4.42, 10.32], [7.79, 2.26, 0.62], [9.73, 4.57, 2.98]]}}, "density": {"method": "The volume that VASP's r²SCAN+rVV10 gave after the learned potential's quench.", "known_error": "It was 4% from the measured density (root mean square) in 45 oxide glasses and dense films.", "g_per_cm3": 3.41}, "thermal_conductivity": {"method": "Calculated by the harmonic theory of Allen and Feldman, in r²SCAN+rVV10 without spin, by our plane-wave PAW DFT code. That relaxed the cell's atoms again at its volume, to 0.003 eV/Å, and found its force constants by perturbation theory, at 500 eV and Γ. They were interpolated to 4×4×4 wavevectors, with the long-ranged forces of the Born charges. A mode's diffusivity sums its couplings to the others by the heat flux, and we gave that sum's delta function a Gaussian's standard deviation of 1.4 meV, which is four spacings of the lower half of the modes. The modes have Bose–Einstein statistics, and the structure is frozen at every temperature. Anharmonicity, the long free paths of sound waves, any electrons' heat and a film's interfaces are left out.", "known_error": "It usually reads low, and it failed its check on films. For about 55 bulk oxide glasses at room temperature, it gave a median 0.8 of the measured value, and 0.65 to 1.1 for eight in ten. About a quarter of those were measured as diffusivities, which we multiplied by our own heat capacities. For 19 oxide and nitride films the median was 0.8 too, but that range was 0.5 to 1.6, and it predicted the changes between one laboratory's films no better than assuming none. In–Zn and In–Ga–Zn oxides read 0.45 to 0.75, and no oxide of Hf or Zr could be checked. Other temperatures are nearly unchecked, and the cold values can be much lower still, as Si₃N₄'s was at 100 K.", "cautions": ["Some of these results are doubtful; see the notes after them."], "at_300_k_w_per_m_k": 0.782, "along_x_y_and_z_at_300_k_w_per_m_k": [0.808, 0.835, 0.703], "by_temperature_w_per_m_k": {"100 K": 0.399, "150 K": 0.544, "200 K": 0.648, "250 K": 0.725, "300 K": 0.782, "400 K": 0.861, "500 K": 0.909, "600 K": 0.94}, "notes_on_the_results": {"cautions": ["In this cell, some interpolated modes away from Γ are imaginary, and are left out.", "In this cell, halving or doubling the Gaussian changes the value at 100 K by 10%."]}}, "dielectric_response": {"method": "Perturbation theory in r²SCAN+rVV10 by our DFT code, on a shifted 2×2×2 mesh, with the ions' part from the harmonic modes at Γ. One soft mode can dominate that part in a cell.", "known_error": "These weren't themselves checked against measurements. In 356 oxide cells both constants were a median 2% above those of a method in VASP, whose static constant erred by about 25% against measured oxides. That one was 1.6 to 1.8 times too high for five of nine films with much La or Zr, and only 0.4 to 0.6 of the four highest measured constants, those of Nb₂O₅, SrTa₂O₆, LaLuO₃ and a bismuth borate.", "electronic_dielectric_constant": 2.94, "static_dielectric_constant": 9.17, "mean_born_charges_e": {"N": -2.17, "O": -1.88, "Si": 3.24, "Y": 3.65}}, "run_times": ["r²SCAN+rVV10 relaxation, perturbation theory with a field and Allen–Feldman sums in our DFT code (102 atoms): 473 s on 16 vCPUs (AMD EPYC)."]}